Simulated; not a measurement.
{"formula": "K2Sn2S5", "space_group": "C2/c", "property": "an insulator's quasiparticle gap, with spin–orbit coupling", "method": {"name": "G₀W₀ with spin–orbit coupling, starting from the crystal as relaxed in r²SCAN+rVV10", "program": "dft", "run_in": "G₀W₀ with spin–orbit coupling", "as_run": ["G₀W₀ from r²SCAN, by the DFT code, on the structure that r²SCAN+rVV10 relaxed in the DFT code, with the screening's full dependence on frequency and without phonons. Each band edge is then moved as spin–orbit coupling moves it in r²SCAN."], "by_quantity": ["band gap, least direct gap: G₀W₀ from r²SCAN, plus r²SCAN's shift by spin–orbit coupling"], "in_general": "One step of many-body perturbation theory corrects the band edges, usually r²SCAN's. With elements beyond Ni, each then moves as spin–orbit coupling moves it in r²SCAN. Excitons and phonons are left out. On 23 heavy-atom crystals it missed measured gaps by 0.2 eV on average and 0.9 at worst, mostly too wide. Beyond those, CsF's was 0.8 too narrow. Copper's filled d levels make gaps about 1 eV too narrow, probably partly because our basis is incomplete. The DFT code calculates the quasiparticle levels, and r²SCAN's with and without the coupling. Our own scripts extrapolate the first in plane waves and k-points, interpolate them onto the crystal's denser bands, and add the coupling's effect.", "caveats": ["No parameter was fitted to measurement, but r²SCAN is G₀W₀'s usual start here because it came nearest to measured gaps in tests, which may have included this crystal."]}, "notes": ["G₀W₀ from r²SCAN, by the DFT code, on the structure that r²SCAN+rVV10 relaxed in the DFT code, with the screening's full dependence on frequency and without phonons. Each band edge is then moved as spin–orbit coupling moves it in r²SCAN."], "values": {"band_gap_by_G₀W₀_plus_r²SCAN's_shift_by_spin–orbit_coupling_in_eV": 2.81, "least_direct_gap_by_G₀W₀_plus_r²SCAN's_shift_by_spin–orbit_coupling_in_eV": 3.0, "excess_of_the_least_direct_gap_over_the_band_gap_by_G₀W₀_plus_r²SCAN's_shift_by_spin–orbit_coupling_in_eV": 0.19}, "structure": {"cell": {"a": 11.04, "b": 7.705, "c": 11.628, "beta": 108.19}, "sites": [["K", "8f", 0.2219, 0.1653, 0.3177], ["Sn", "8f", 0.0934, 0.3419, 0.9416], ["S", "4e", 0, 0.8236, 0.25], ["S", "8f", 0.02, 0.3677, 0.1191], ["S", "8f", 0.1965, 0.0476, 0.0396]], "relaxed_in": "r²SCAN+rVV10", "starting_structure": "a calculated one from the Materials Project"}, "notes_on_the_results": {"notes": ["Band gap in G₀W₀, with spin–orbit coupling: 2.81 eV, indirect, from the zone-boundary point k = (1, 0, 0) to Γ. The least direct gap is 3.00 eV, at Γ. Here k is in the reciprocal axes of the conventional cell. Without the coupling the band gap is 2.81 eV. The steps and the error that follow are of that gap.", "In r²SCAN without rVV10, G₀W₀'s two edge states lie 1.90 eV apart. With bare exact exchange in place of r²SCAN's exchange and correlation they would lie 7.9 eV apart, so screening takes back 5.1 eV. The quasiparticles' weights Z are 0.75 at the top and 0.79 at the bottom.", "Convergence: 15 k-points, with the screening and the empty bands cut off at 100 eV, give an unconverged 2.79 eV. Extrapolating the mesh, from 4 and 15 points, changes that by +0.01 eV. Extrapolating the basis, by runs with harder PAW files and cutoffs of up to 260 eV on a coarser mesh, and by a remainder that is fitted to higher cutoffs in small cells, changes it by +0.02 eV. The numerical error is about ±0.05 eV, mostly from the basis."], "on_the_method": {"caveats": ["The numerical error is about ±0.05 eV, mostly from the basis."], "uncertainty_of_the_calculation": {"band gap": "0.05 eV"}}}, "run_times": {"this_calculation": ["G₀W₀@r²SCAN quasiparticle energies with their ground state, 3 runs (18 atoms): from 18 s (2 k-points, 1,143 bands, 100 eV screening cutoff) to 37 s (2 k-points, 1,240 bands, 105 eV screening cutoff) on 4 vCPUs (AMD EPYC), summing to 82 s.", "G₀W₀@r²SCAN quasiparticle energies with their ground state, 2 runs (18 atoms): 26 s (15 k-points, 1,143 bands, 100 eV screening cutoff) and 29 s (2 k-points, 2,353 bands, 165 eV screening cutoff) on 16 vCPUs (AMD EPYC).", "G₀W₀@r²SCAN quasiparticle energies with their ground state (18 atoms, 2 k-points, 4,564 bands, 260 eV screening cutoff): 72 s on 60 vCPUs (AMD EPYC).", "r²SCAN+rVV10 single point with band energies, 2 runs (18 atoms, 24 k-points): 7 s (bands at 1 k-point) and 8 s (bands at 5 k-points) on 4 vCPUs (AMD EPYC).", "r²SCAN single point (18 atoms, 24 k-points): 9 s on 4 vCPUs (AMD EPYC).", "r²SCAN single point (18 atoms, 96 k-points): 6 s on 16 vCPUs (AMD EPYC).", "r²SCAN single point with band energies, 2 runs (18 atoms, 24 k-points): 8 s (bands at 18 k-points) and 9 s (bands at 51 k-points) on 16 vCPUs.", "r²SCAN single point with band energies (18 atoms, 24 k-points, bands at 1 k-point): 7 s on 4 vCPUs (AMD EPYC).", "r²SCAN+SOC single point with band energies (18 atoms, 24 k-points, with a search for the band edges over many further k-points): 18 s on 16 vCPUs (AMD EPYC).", "Together these used 1.8 vCPU-hours."]}}